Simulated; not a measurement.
{"formula": "KZn(CO3)F", "space_group": "P-6c2", "property": "lattice thermal conductivity", "of": {"temperature_K": 300}, "method": {"name": "the phonons' Boltzmann equation with three-phonon, four-phonon and isotope scattering, and wave-like tunnelling between branches, on forces from r²SCAN", "program": "The DFT code, and phono3py 4.13, with our own scripts for the force constants, the four-phonon rates and the isotopes' scattering", "known_error": "In our test of r²SCAN near 300 K on 7 crystals with such strongly damped phonons, it was typically a factor of 1.4 from the measured value, and mostly too low. Our first tests had four-phonon rates from the quartic constants alone. With this record's method, on r²SCAN's or r²SCAN+rVV10's forces from the DFT code, 68 crystals' conductivities near 300 K lay a median of 12% above their measured values, and missed them by a factor of 1.3 on average. Most of those have no molecular ion."}, "notes": ["The conductivity is a mean over directions, for the perfect lattice as it is at 0 K, whether or not that survives to this temperature.", "The force constants were fitted to the forces in 86 randomly displaced supercells, with Born charges found by perturbation theory with r²SCAN.", "The strongest bonds set the cubic forces' share, which says little of a loosely held atom.", "The carriers' medians are weighted by the heat that each mode carries, and that of the free path needn't be the product of the other two. These medians follow whichever modes still carry the heat, so more scattering can raise them.", "Branches are counted from the lowest at each wavevector.", "The phonons' mesh has 405 wavevectors, and a listed mode's share of the heat is that of all its equivalent wavevectors together. The modes nearest Γ also stand for the longer waves that the mesh misses, so their shares, and those of the lowest frequencies, depend on the mesh. The four-phonon rates are sampled at random, so the lifetime and share of a mode that is scattered mostly that way can be far off.", "Tunnelling between branches is in the conductivity, and is left out of the shares of the heat and of the medians.", "Wavevectors q are in the reciprocal axes of the conventional cell.", "The remaining notes are on the crystal's structure and ground state.", "The gap in r²SCAN is typically 20 to 30% too narrow, by our tests."], "caution": "Some of these results are doubtful; see the notes after them.", "structure": {"cell": {"a": 5.003, "c": 8.368}, "sites": [["K", "2a", 0, 0, 0], ["Zn", "2d", "1/3", "2/3", 0.25], ["C", "2f", "2/3", "1/3", 0.25], ["O", "6k", 0.3971, 0.0918, 0.25], ["F", "2c", "1/3", "2/3", 0]], "relaxed_in": "r²SCAN", "starting_structure": "a measured one from the Crystallography Open Database"}, "values": {"conductivity_W_per_m_K": 1.6, "conductivity_by_axis_W_per_m_K": {"a": 1.3, "b": 1.3, "c": 2.2}, "isotopically_pure_conductivity_W_per_m_K": 1.6, "conductivity_in_100_nm_grains_W_per_m_K": 1.5, "conductivity_by_axis_within_one_100_nm_grain_W_per_m_K": {"a": 1.1, "b": 1.1, "c": 2.1}, "frequency_below_which_heat_is_carried_in_100_nm_grains_cm-1": {"50%": 69, "90%": 214}, "percent_of_heat_by_the_lowest_three_branches_in_100_nm_grains": 57, "lattice_thermal_diffusivity_mm2_per_s": 0.69, "isochoric_heat_capacity_MJ_per_m3_K": 2.29, "heat_carriers": {"median_free_path_nm": null, "median_speed_km_per_s": 2.3, "median_lifetime_ps": null, "percent_of_heat_capacity_that_carries_half_the_heat": null}, "frequency_below_which_heat_is_carried_cm-1": {"50%": 60, "90%": 202}, "percent_of_heat_by_frequency_cm-1": {"0 to 50": 38, "50 to 100": 32, "100 to 150": 11, "150 to 200": 8, "200 to 250": 3, "250 to 300": 2, "over 300": 5}, "percent_of_heat_by_branch": {"1": 20, "2": 19, "3": 22, "4": 4, "5": 6, "6": 2, "7 to 42": 28}, "modes_that_carry_the_most_heat": [{"branch": 3, "at": "q = (1/9, 0, 0)", "equivalent_wavevectors": 6, "frequency_cm-1": 46, "speed_km_per_s": 4.9, "lifetime_ps": null, "percent_of_heat": null}, {"branch": 3, "at": "q = (1/9, 0, 1/5)", "equivalent_wavevectors": 12, "frequency_cm-1": 57, "speed_km_per_s": 4.4, "lifetime_ps": null, "percent_of_heat": null}, {"branch": 2, "at": "q = (1/9, 0, 0)", "equivalent_wavevectors": 6, "frequency_cm-1": 25, "speed_km_per_s": 2.9, "lifetime_ps": null, "percent_of_heat": null}, {"branch": 1, "at": "q = (1/9, 0, 1/5)", "equivalent_wavevectors": 12, "frequency_cm-1": 30, "speed_km_per_s": 2.6, "lifetime_ps": null, "percent_of_heat": null}, {"branch": 1, "at": "q = (1/9, 0, 0)", "equivalent_wavevectors": 6, "frequency_cm-1": 19, "speed_km_per_s": 2.1, "lifetime_ps": null, "percent_of_heat": null}, {"branch": 2, "at": "q = (1/9, 0, 1/5)", "equivalent_wavevectors": 12, "frequency_cm-1": 34, "speed_km_per_s": 2.8, "lifetime_ps": null, "percent_of_heat": null}, {"branch": 3, "at": "q = (0, 0, 1/5)", "equivalent_wavevectors": 2, "frequency_cm-1": 42, "speed_km_per_s": 5.2, "lifetime_ps": null, "percent_of_heat": null}, {"branch": 5, "at": "q = (1/9, 0, 2/5)", "equivalent_wavevectors": 12, "frequency_cm-1": 88, "speed_km_per_s": 4.4, "lifetime_ps": null, "percent_of_heat": null}], "heat_capacity_weighted_anharmonic_linewidth_percent_of_frequency": 5.7, "cubic_forces_at_classical_thermal_displacements_percent_of_harmonic": 15, "four_phonon_percent_of_heat_carrying_phonons_scattering": 20, "tunnelling_percent_of_conductivity": 24}, "ground_state": {"method": "r²SCAN", "program": "dft", "energy_above_hull_meV_per_atom": 0, "magnetic_order": "none"}, "notes_on_the_results": {"notes": ["The isotopes' scattering is by Tamura's formula, with each atom's density of modes from our own sum over 23,809 wavevectors, in place of phono3py's widths.", "The four-phonon rates are our own sum of the golden rule. Beside the quartic constants, their amplitude has the cubic ones in second order, which cancel much of the quartic term where stiff bonds swing.", "Resonances, which the three-phonon rates already count, are subtracted from the four-phonon ones, and a rate that then falls below zero is set to zero.", "In a piezoelectric crystal single modes' lifetimes are sensitive to the dynamical quadrupoles, which are left out. So the listed modes have no lifetimes or shares of the heat, and only the speed is given for the carriers.", "The conductivity would be 21% higher without four-phonon scattering, and unchanged in the relaxation-time approximation.", "Our own correction for the longest sound waves, which phono3py's mesh samples poorly, gives 10% of the conductivity.", "The grains' walls are taken to scatter every phonon. The conductivity in grains includes 0.38 W/(m K) of tunnelling, which was calculated again with the walls' scattering added to the modes' widths. The values by axis within one grain include tunnelling.", "Tunnelling isn't calculated again for the mean values without four-phonon scattering and with one isotope of each element, but is held at 0.38 W/(m K).", "By the fitted force constants, the lowest optical mode at Γ is 91 cm⁻¹, moving the atoms mostly perpendicular to c, with 56% of its kinetic energy on Zn and 35% on O; and the lowest mode of the waves that double the cell, at A, is 47 cm⁻¹, moving the atoms mostly perpendicular to c, with 34% of its kinetic energy on Zn, 27% on O, 20% on K and 12% on F. A mode can be low because its atoms are heavy, so these shares needn't show which atom is held most loosely.", "At 300 K its phonons are strongly damped. Heat then also shifts their frequencies, which is left out, and can change the value by a third or more.", "A separate calculation of its harmonic spectrum, by frozen waves, found no imaginary mode at its own wavevectors."]}, "run_times": {"this_property": ["Drawing of randomly displaced supercells: 2 s on 4 vCPUs (AMD EPYC).", "r²SCAN single point, 54 runs: from 13 s (42 atoms, 6 k-points) to 23 s (70 atoms, 4 k-points) on 4 vCPUs (AMD EPYC), summing to 17 min.", "r²SCAN single point, 36 runs: from 7 s (56 atoms, 2×2×2 k-mesh) to 14 s (70 atoms, 6 k-points) on 16 vCPUs (AMD EPYC), summing to 5.4 min.", "r²SCAN DFPT permittivity and Born charges with their ground state (14 atoms, 75 k-points, further k-points of its own for the field's response): 10 s on 16 vCPUs (AMD EPYC).", "phono3py and our own script, phonon Boltzmann transport with three-phonon scattering and randomly sampled four-phonon processes, after a fit of force constants to given forces (14 atoms, 405 three-phonon q-points): 19 min on 16 vCPUs (AMD EPYC).", "Together these used 7.5 vCPU-hours."]}}